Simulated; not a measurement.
{"formula": "Y2RhPt", "space_group": "Fm-3m", "property": "optical response and colour of a metal", "method": {"name": "r²SCAN", "program": "dft", "known_error": "In our tests on 21 metals, its reflectance near 633 nm missed the measured one by 4 percentage points in the median, but by 19 to 28 in copper, TiN and AuAl₂, and in an earlier test by 38 in VN."}, "notes": ["The spectrum is that of independent particles, without local fields or spin–orbit coupling. The free electrons' damping isn't calculated, but taken as 0.1 eV. The transitions between bands are smeared by 0.1 eV, and their lifetimes, which would smooth peaks and dips, are left out.", "A reflectance is a flat surface's at normal incidence, and the colour is that of its mirror reflection in daylight. They and ε are means over polarisations. The film is free-standing and has that mean ε, and the sunlight is AM1.5G. The sphere is far smaller than the wavelength, and a value for a range is a mean over photon energy.", "The lowest plasmon is taken as the first energy at which ε₁ rises through zero with an ε₂ under 2, or under 5 if that zero is sharp. The strongest peak of energy loss can lie far higher. Over 8 eV ε₁ often grazes zero, so the plasmon can be many eV wide, and another zero could have counted. Its energy hasn't been tested against measurement."], "values": {"unscreened_plasma_energy_of_free_electrons_eV": 6.34, "lowest_plasmon_eV": 10.72, "interband_onset_eV": null, "reflectance_percent": {"450 nm": 37, "550 nm": 45, "633 nm": 56, "650 nm": 59}, "permittivity_at_633_nm": {"ε1": -5.2, "ε2": 8.2}, "interband_ε2": {"0.5 eV": 15, "0.75 eV": 29, "1 eV": 22, "1.25 eV": 17, "1.5 eV": 13, "2 eV": 7.6, "3 eV": 7.0, "5 eV": 10}, "plasmonic_quality_−ε1/ε2_at_633_nm": 0.63, "colour_CIELAB": {"L*": 74, "a*": 3, "b*": 11, "C*": 11}, "sunlight_absorbed_by_an_opaque_piece_percent": 37, "daylight_through_a_10_nm_film_percent": 44, "absorption_of_a_small_sphere_in_water_um2_per_um3": {"400 to 700 nm": 28, "700 to 1350 nm": 5.7}, "mean_interband_ε2_from_800_to_2500_nm": 21}, "structure": {"cell": {"a": 6.899}, "sites": [["Y", "8c", 0.25, 0.25, 0.25], ["Rh", "4a", 0, 0, 0], ["Pt", "4b", 0.5, 0.5, 0.5]], "relaxed_in": "r²SCAN", "starting_structure": "a calculated one from the Alexandria database"}, "ground_state": {"method": "r²SCAN", "program": "dft", "energy_above_hull_meV_per_atom": 43, "magnetic_order": "none"}, "notes_on_the_results": {"notes": ["The mean ε₁ first rises through zero at 2.73 eV, but with an ε₂ of 7.5 that is too damped to count as a plasmon. The lowest zero that is sharp, or has little loss, is the plasmon at 10.72 eV.", "Up to 8 eV, the mean ε₂ of the transitions between bands has local peaks of 29 at 0.8 eV and 11 at 4.7 eV. It is already over 1 at 0.3 eV, the lowest energy that is looked at, so no onset is given. A clear window, in which it stays under 1 just above the plasmon, is looked for only where the plasmon lies under 5 eV.", "Between 0.5 and 5 eV, a small sphere of it in water absorbs with its most prominent peak at 2.73 eV, where its cross-section for each volume is 32 μm² per μm³ and ε is 0.01 + 7.5i. By 5 eV that cross-section has risen further, to 47. The sphere's plasmon needs ε₁ near −3.5 and a small ε₂.", "The remaining notes are on the crystal's structure and ground state.", "Another structure of this formula, one from Alexandria in space group Amm2, lies 17 meV per atom below the crystal."]}, "run_times": {"this_property": ["r²SCAN single point with independent-particle optics (4 atoms, 9×9×9 k-mesh, 75 bands, k·p interpolation between the k-points): 33 s on 4 vCPUs (Intel Xeon)."]}}